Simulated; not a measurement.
{"formula": "CuFeSe2", "space_group": "P-42m", "property": "formation and cohesive energy", "units": {"formation energy": "eV per atom", "cohesive energy": "eV per atom"}, "notes": ["These energies are for 0 K, without zero-point motion, and without spin–orbit coupling unless their method names it.", "X-rays barely tell Cu from Fe. Here Fe is on two sites in equal numbers, as Mössbauer spectra show. The structure was published in P-42c, but lies within 0.1 Å of one in P-42m with half the cell.", "Each ground state has the lowest of a few collinear magnetic orders, which needn't be the real crystal's.", "A method without structure_from relaxed the crystal itself. Its time sums all of its runs on this crystal, with any search of magnetic orders. A method with structure_from starts from that ground state, whose runs its time leaves out, and so does one with relaxed_again_from, which then relaxes the crystal by its own method. Runs on elements and free atoms, which many crystals share, are mostly left out too. Machines differ, so like runs' times can differ severalfold. K-points are counted before symmetry."], "notes_on_several_methods": [{"methods": ["LDA", "AM05", "BLYP", "PBE"], "note": "The ground state's runs didn't search the filling of the open d or f shell, so a state of lower energy, perhaps with a gap, may have been missed."}], "caution": "Some of these results are doubtful; see the notes after them.", "calculated": {"the local density approximation": [{"method": "LDA", "program": "our DFT code", "notes": ["Its PAW files were made for PBE, and in tests two programs' LDA formation energies typically differed by 0.01 eV per atom, and by 0.02 in oxides."], "values": {"formation energy": -0.205}, "magnetic_order": "antiferromagnetic", "vCPU_hours": 32, "longest_run": "Our DFT code, LDA single point (32 atoms, 64 k-points, spin-polarised, light settings): 24 min on 16 vCPUs (AMD EPYC)"}], "GGAs": [{"method": "AM05", "program": "VASP 6.6.1", "values": {"formation energy": -0.243}, "magnetic_order": "antiferromagnetic", "notes_on_the_results": {"notes": ["Its formation energy is from fcc Cu (space group Fm-3m), hcp Fe (space group P6_3/mmc, antiferromagnetic in AM05, unlike the real metal; AM05 puts this form 46 meV per atom lower than bcc Fe) and trigonal Se (space group P3_121)."]}}, {"method": "BLYP", "program": "our DFT code", "values": {"formation energy": -0.337}, "magnetic_order": "antiferromagnetic, undecided", "vCPU_hours": 6.3, "longest_run": "Our DFT code, BLYP single point with band energies (16 atoms, 216 k-points, bands at 107 k-points, spin-polarised): 4.5 min on 16 vCPUs (Intel Xeon)"}, {"method": "PBE", "program": "VASP 6.6.1", "values": {"formation energy": -0.288}, "magnetic_order": "antiferromagnetic"}, {"method": "PBE", "program": "our DFT code", "values": {"formation energy": -0.29}, "magnetic_order": "antiferromagnetic", "vCPU_hours": 7.4, "longest_run": "Our DFT code, PBE relaxation (32 atoms, 72 k-points, spin-polarised, 6 steps): 6.9 min on 16 vCPUs (Intel Xeon)"}, {"method": "PBEsol", "program": "our DFT code", "values": {"formation energy": -0.248}, "magnetic_order": "antiferromagnetic", "vCPU_hours": 4.0, "longest_run": "Our DFT code, PBEsol relaxation (32 atoms, 36 k-points, spin-polarised, 6 steps): 2.3 min on 16 vCPUs (Intel Xeon)", "notes_on_the_results": {"notes": ["Its formation energy is from fcc Cu (space group Fm-3m), hcp Fe (space group P6_3/mmc, antiferromagnetic in PBEsol, unlike the real metal; PBEsol puts this form 37 meV per atom lower than bcc Fe) and trigonal Se (space group P3_121)."]}}, {"method": "PBEsol", "program": "VASP 6.6.1", "values": {"formation energy": -0.245}, "magnetic_order": "antiferromagnetic", "notes_on_the_results": {"notes": ["Its formation energy is from fcc Cu (space group Fm-3m), hcp Fe (space group P6_3/mmc, antiferromagnetic in PBEsol, unlike the real metal; PBEsol puts this form 36 meV per atom lower than bcc Fe) and trigonal Se (space group P3_121)."]}}, {"method": "revPBE", "program": "our DFT code", "values": {"formation energy": -0.276}, "magnetic_order": "antiferromagnetic, undecided", "vCPU_hours": 4.4, "longest_run": "Our DFT code, revPBE single point (32 atoms, 64 k-points, spin-polarised, light settings): 92 s on 16 vCPUs (Intel Xeon)"}, {"method": "RPBE", "program": "our DFT code", "values": {"formation energy": -0.276}, "magnetic_order": "antiferromagnetic, undecided", "vCPU_hours": 4.6, "longest_run": "Our DFT code, RPBE relaxation (32 atoms, 24 k-points, spin-polarised, 6 steps): 1.7 min on 16 vCPUs (Intel Xeon)"}], "GGAs with dispersion forces": [{"method": "BEEF-vdW", "program": "VASP 6.6.1", "values": {"formation energy": -0.282}, "magnetic_order": "antiferromagnetic, undecided"}, {"method": "optB88-vdW", "program": "VASP 6.6.1", "values": {"formation energy": -0.273}, "magnetic_order": "antiferromagnetic"}, {"method": "PBE+D3", "program": "our DFT code", "caution": "Some of these results are doubtful; see the notes after them.", "values": {"formation energy": -0.245}, "magnetic_order": "antiferromagnetic", "vCPU_hours": 6.2, "longest_run": "Our DFT code, PBE+D3 relaxation (32 atoms, 72 k-points, spin-polarised, 9 steps): 4.7 min on 16 vCPUs (Intel Xeon)"}, {"method": "rev-vdW-DF2", "program": "VASP 6.6.1", "values": {"formation energy": -0.253}, "magnetic_order": "antiferromagnetic"}, {"method": "revPBE+D3", "program": "our DFT code", "caution": "Some of these results are doubtful; see the notes after them.", "values": {"formation energy": -0.223}, "magnetic_order": "antiferromagnetic", "vCPU_hours": 7.2, "longest_run": "Our DFT code, revPBE+D3 relaxation (16 atoms, 294 k-points, spin-polarised, 5 steps): 3.5 min on 16 vCPUs (AMD EPYC)"}, {"method": "rVV10", "program": "VASP 6.6.1", "values": {"formation energy": -0.218}, "magnetic_order": "antiferromagnetic"}, {"method": "vdW-DF-cx", "program": "VASP 6.6.1", "values": {"formation energy": -0.232}, "magnetic_order": "antiferromagnetic"}, {"method": "vdW-DF2", "program": "VASP 6.6.1", "values": {"formation energy": -0.298}, "magnetic_order": "antiferromagnetic"}, {"method": "vdW-DF3-opt2", "program": "VASP 6.6.1", "values": {"formation energy": -0.249}, "magnetic_order": "antiferromagnetic"}], "meta-GGAs": [{"method": "LAK", "program": "VASP 6.6.1", "values": {"formation energy": -0.412}, "magnetic_order": "antiferromagnetic"}, {"method": "MS2", "program": "VASP 6.6.1", "values": {"formation energy": -0.232}, "magnetic_order": "antiferromagnetic, undecided"}, {"method": "OFR2", "program": "VASP 6.6.1", "notes": ["In our tests this functional took one or more elements, which it isn't run on, to energies that seem too low by over 0.1 eV per atom. A compound could do the same."], "values": {"formation energy": -0.304}, "magnetic_order": "antiferromagnetic"}, {"method": "revTPSS", "program": "VASP 6.6.1", "notes": ["In our tests this functional took one or more elements, which it isn't run on, to energies that seem too low by over 0.1 eV per atom. A compound could do the same."], "values": {"formation energy": -0.196}, "magnetic_order": "antiferromagnetic, undecided"}, {"method": "r²SCAN", "program": "our DFT code", "values": {"formation energy": -0.389, "cohesive energy": 3.79}, "magnetic_order": "antiferromagnetic", "vCPU_hours": 6.2, "longest_run": "Our DFT code, r²SCAN relaxation (32 atoms, 32 k-points, spin-polarised, 6 steps): 4.0 min on 16 vCPUs (Intel Xeon)"}, {"method": "r²SCAN", "program": "VASP 6.6.1", "values": {"formation energy": -0.393, "cohesive energy": 3.8}, "magnetic_order": "antiferromagnetic"}, {"method": "r²SCAN", "program": "ABINIT 10.8.3", "values": {"formation energy": -0.388}, "magnetic_order": "antiferromagnetic"}, {"method": "r²SCAN+D3", "program": "our DFT code", "caution": "Some of these results are doubtful; see the notes after them.", "values": {"formation energy": -0.368}, "magnetic_order": "antiferromagnetic", "vCPU_hours": 6.3, "longest_run": "Our DFT code, r²SCAN+D3 relaxation (32 atoms, 32 k-points, spin-polarised, 6 steps): 2.5 min on 16 vCPUs (Intel Xeon)"}, {"method": "r²SCAN+D4", "program": "our DFT code", "values": {"formation energy": -0.378}, "magnetic_order": "antiferromagnetic", "vCPU_hours": 7.5, "longest_run": "Our DFT code, r²SCAN+D4 relaxation (16 atoms, 128 k-points, spin-polarised, 15 steps): 4.3 min on 16 vCPUs (Intel Xeon)"}, {"method": "r²SCAN+rVV10", "program": "our DFT code", "values": {"formation energy": -0.363, "cohesive energy": 3.98}, "magnetic_order": "antiferromagnetic", "vCPU_hours": 6.6, "longest_run": "Our DFT code, r²SCAN+rVV10 relaxation (32 atoms, 64 k-points, spin-polarised, 2 steps): 3.6 min on 16 vCPUs (Intel Xeon)"}], "hybrid functionals": [{"method": "B3LYP", "program": "our DFT code", "values": {"formation energy": -0.494}, "magnetic_order": "antiferromagnetic", "vCPU_hours": 46, "longest_run": "Our DFT code, B3LYP relaxation (16 atoms, 16 k-points, spin-polarised, 9 steps): 35 min on 16 vCPUs (Intel Xeon)"}, {"method": "HSE06", "program": "our DFT code", "values": {"formation energy": -0.472}, "magnetic_order": "antiferromagnetic", "vCPU_hours": 50, "longest_run": "Our DFT code, HSE06 relaxation (16 atoms, 8 k-points, spin-polarised, 4 steps): 24 min on 16 vCPUs (Intel Xeon)"}, {"method": "HSE06+D3", "program": "our DFT code", "caution": "Some of these results are doubtful; see the notes after them.", "values": {"formation energy": -0.409}, "magnetic_order": "antiferromagnetic", "vCPU_hours": 38, "longest_run": "Our DFT code, HSE06+D3 relaxation (16 atoms, 16 k-points, spin-polarised, 5 steps): 20 min on 16 vCPUs (AMD EPYC)"}, {"method": "HSEsol", "program": "our DFT code", "values": {"formation energy": -0.444}, "magnetic_order": "antiferromagnetic", "vCPU_hours": 73, "longest_run": "Our DFT code, HSEsol relaxation (32 atoms, 8 k-points, spin-polarised, 6 steps): 31 min on 32 vCPUs (Intel Xeon)"}, {"method": "PBE0", "program": "our DFT code", "values": {"formation energy": -0.479}, "magnetic_order": "antiferromagnetic", "vCPU_hours": 41, "longest_run": "Our DFT code, PBE0 relaxation (16 atoms, 16 k-points, spin-polarised, 6 steps): 41 min on 16 vCPUs (AMD EPYC)"}, {"method": "r²SCAN0", "program": "our DFT code", "values": {"formation energy": -0.562}, "magnetic_order": "antiferromagnetic", "vCPU_hours": 45, "longest_run": "Our DFT code, r²SCAN0 relaxation (16 atoms, 16 k-points, spin-polarised, 6 steps): 37 min on 16 vCPUs (AMD EPYC)"}, {"method": "r²SCANh", "program": "our DFT code", "values": {"formation energy": -0.452}, "magnetic_order": "antiferromagnetic", "vCPU_hours": 36, "longest_run": "Our DFT code, r²SCANh relaxation (16 atoms, 16 k-points, spin-polarised, 6 steps): 30 min on 16 vCPUs (Intel Xeon)"}]}, "without_a_value": [{"methods": ["optB86b-vdW in VASP"], "why": "It ran, and gave no value of this that we count. Its report says: Elemental Fe couldn't be calculated in optB86b-vdW, so there is no formation energy."}, {"methods": ["PBE+U in our DFT code"], "why": "It ran, and gave no value of this that we count."}, {"methods": ["SCAN in VASP"], "why": "Our set-up doesn't run it."}, {"methods": ["r²SCAN-L in VASP"], "why": "It gave no result. It was stopped before it finished."}], "notes_on_the_results": {"notes": ["The starting structure is a guess, made by exchanging Cu and Fe in an entry of the Crystallography Open Database, with 16 atoms in the primitive cell."], "notes_on_several_methods": [{"methods": "all", "note": "Its relaxed structure has 8 atoms in the primitive cell, where the starting one has 16."}, {"methods": ["PBE+D3", "revPBE+D3", "r²SCAN+D3", "HSE06+D3"], "note": "D3's coefficients change steeply with this crystal's size, which may have given it a false cell, energy, modulus or magnetic order."}]}}